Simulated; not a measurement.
{"formula": "Cs2Mo3As3", "space_group": "P-6m2", "property": "orbital make-up of the electronic states", "method": {"name": "r²SCAN+rVV10, with Löwdin's projections of the states", "program": "our DFT code", "known_error": "In our tests on 61 crystals, our DFT code and VASP agreed within 0.05 eV on a centre and 1 point on a share nine times in ten, but another choice of orbitals often changes a share by 10 to 60% of itself, and typically moves a centre by 0.1 eV, or by 0.3 for an early metal's d and 0.7 for a metal's p."}, "notes": ["Our DFT code projects the states on free atoms' orbitals, made orthogonal by Löwdin's method, and our own script averages over energy, so counts and shares are approximate.", "A shell's centre is the mean energy of the middle 80% of its filled states, over all its element's atoms, and its marks are the means around their 10% and 90% points. Its count includes its share of the bonds, so a formally empty shell has one too.", "Energies are from the Fermi level, and states are counted down to −17 eV. A shell may have gaps between its marks, so its centre is a mean and needn't be a level. Weight in a distant band can pull a mark far out, and the centre too.", "Densities of states are of both spins, and are converged to about 5%, except beside narrow peaks and in dips. Those at the Fermi level are averaged over about 0.1 eV, so beside a steep edge they take in its tail.", "The empty d shell of Cs isn't projected on, though those of Ca, Sr and Ba are. So the other atoms' figures take in part of that weight, and can read up to about a fifth higher than they would beside one of those three.", "The rest of the states lies in shells that aren't named, such as most elements' outer s, or in no orbital, as between the atoms. Most metals' empty p shells aren't projected on, so their neighbours' counts and shares take in part of that weight.", "These states are calculated without spin–orbit coupling, which would split Cs 5p."], "values": {"filled_shells": {"Cs 5p": {"electrons_per_atom": 5.9, "centre_eV": -9.62, "lower_mark_eV": -10.3, "upper_mark_eV": -9.2}, "Mo 4d": {"electrons_per_atom": 5.2, "centre_eV": -2.24, "lower_mark_eV": -5.1, "upper_mark_eV": -0.5}, "As 4s": {"electrons_per_atom": 1.7, "centre_eV": -10.64, "lower_mark_eV": -11.4, "upper_mark_eV": -6.4}, "As 4p": {"electrons_per_atom": 3.9, "centre_eV": -2.47, "lower_mark_eV": -4.3, "upper_mark_eV": -0.6}}, "states_at_the_fermi_level_per_eV_per_atom": 0.35, "mean_states_per_eV_per_atom_in_ranges_from_the_fermi_level": {"−1.5 to 0 eV": 0.83, "−0.3 to 0 eV": 0.63, "0 to 0.3 eV": 0.48, "0 to 1.5 eV": 0.29}, "shares_at_the_fermi_level_percent": {"Mo 4d": 57, "As 4p": 33, "As 4s": 1, "the rest": 10}, "states_at_the_fermi_level_per_eV_per_atom_of_its_element": {"Mo 4d": 0.54, "As 4s": 0.009, "As 4p": 0.31}}, "structure": {"cell": {"a": 10.752, "c": 4.441}, "sites": [["Cs", "1a", 0, 0, 0], ["Cs", "3k", 0.2052, 0.7948, 0.5], ["Mo", "3j", 0.7552, 0.2448, 0], ["Mo", "3k", 0.5833, 0.4167, 0.5], ["As", "3j", 0.5048, 0.4952, 0], ["As", "3k", 0.8307, 0.1693, 0.5]], "relaxed_in": "r²SCAN+rVV10", "starting_structure": "a calculated one from the Open Quantum Materials Database"}, "ground_state": {"method": "r²SCAN+rVV10", "program": "our DFT code", "energy_above_hull_meV_per_atom": 0, "magnetic_order": "none"}, "notes_on_the_results": {"notes": ["Within 1.5 eV of the Fermi level the density of states, per eV and atom and averaged over about 0.1 eV, is highest (1.32) at −0.95 eV. It stays above half of that from −1.93 to −0.18 eV, which reaches beyond those 1.5 eV. Within 1.5 eV of the Fermi level it is lowest (0.061) at +0.85 eV."]}, "run_times": {"this_property": ["Our DFT code, r²SCAN+rVV10 single point with density of states (16 atoms, 128 k-points, 735-point k-mesh for the density of states): 64 s on 16 vCPUs (AMD EPYC)."]}}